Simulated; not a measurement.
{"formula": "Dy2ZnS4", "space_group": "Pnma", "property": "point defect", "of": {"defect": "Ni on Zn's site"}, "method": {"name": "HSE06 supercell at one k-point, with the atoms held where r²SCAN left them after a search in PBEsol, and corrected for its size", "program": "VASP 6.6.1, with our DFT code for the band gap and the permittivities, and pydefect 0.10.1 for the correction", "known_error": "Twelve levels of V to Ni in five semiconductors, none an oxide or halide, lay 0.2 eV too near the valence band on average and up to 0.75."}, "notes": ["Charges from +4 to −2 were calculated, in a supercell of 56 atoms whose images lie 10.1 Å apart. There, at one mean-value k-point, away from Γ, VASP relaxed 35 defect structures with PBEsol, and then, with r²SCAN, the best at each charge that the defect held. A relaxation stops, often at its first step in the second functional, once it is predicted to gain under 4 meV more in the first or 8 meV in the second, and that gain is counted. One that runs out of steps may have up to 50 meV left. The size correction (after Kumagai and Oba) uses a static permittivity of 12.2 to 14.8 by axis.", "Where Ni has a partly filled d or f shell, its levels are less sure, since its structures and spins come from semilocal functionals, and a hybrid too can misplace such a shell.", "An electron that might trap itself beside it wasn't sought. Only the nearest neighbours are listed, so longer bonds may be left out.", "The remaining notes are on the crystal's structure and ground state.", "Dy is calculated as trivalent, with its 4f electrons held in the core, so their moment and levels are left out. Its PAW file is pslibrary's, regenerated with an added f projector that was set by agreement with VASP.", "The gap in r²SCAN is usually too narrow, but the 4f levels that are left out, above all Pr's and Tb's, can really lie inside a wide gap, and make the real one narrower still."], "caution": "Some of these results are doubtful; see the notes after them.", "values": {"host_band_gap_eV": 3.32, "stable_charges": [1, 0, -1], "transition_levels": [{"charges": "+1/0", "above_valence_band_eV": 0.13, "below_conduction_band_eV": 3.19}, {"charges": "0/-1", "above_valence_band_eV": 2.12, "below_conduction_band_eV": 1.2}]}, "structure": {"cell": {"a": 13.49, "b": 7.879, "c": 6.301}, "sites": [["Dy", "4a", 0, 0, 0], ["Dy", "4c", 0.2336, 0.25, 0.4939], ["Zn", "4c", 0.4081, 0.25, 0.911], ["S", "4c", 0.069, 0.25, 0.7419], ["S", "4c", 0.4098, 0.25, 0.2731], ["S", "8d", 0.1681, 0.5154, 0.2454]], "relaxed_in": "r²SCAN", "starting_structure": "a calculated one from the Materials Project"}, "ground_state": {"method": "r²SCAN", "program": "our DFT code", "energy_above_hull_meV_per_atom": 19, "magnetic_order_without_4f_moments": "none"}, "notes_on_the_results": {"notes": ["VASP then ran HSE06 on six of the defect's structures and on the perfect cell, with the atoms held. Those are the states that were stable in r²SCAN or might become so, with any other spin that lay lowest in PBEsol but that neither of the two could hold, and the hybrid hasn't tested any other charge. The valence-band top is the perfect cell's highest level, moved by r²SCAN's step from its k-point to the true top, and the gap of 3.3 eV is HSE06's by our DFT code. The 4f electrons of Dy are held in the core, so any band edge, level or trapping that they would bring is left out.", "As the Fermi level rises through the gap, the defect's charge goes from +1 to 0, then −1. (+1/0) lies 0.13 eV above the valence-band top and 3.19 eV below the conduction-band bottom. (0/−1) lies 2.12 eV above the valence-band top and 1.20 eV below the conduction-band bottom.", "Counting from the valence-band top, the study from r²SCAN's energies, in the same gap, has (+1/0) at 0.58 eV; (0/−1) at 2.05 eV; (−1/−2) at 2.86 eV.", "At a charge of 0, with two unpaired electrons and 87% of the atoms' spin on one Ni, it has 4 S at 2.29 Å, where Zn had 4 S at 2.28 to 2.38 Å. At a charge of −1, with one unpaired electron and 95% of the atoms' spin on one Ni, it has 4 S at 2.30 to 2.36 Å, where Zn had 4 S at 2.28 to 2.38 Å. At a charge of +1, with three unpaired electrons and 66% of the atoms' spin on one Ni, it has 4 S at 2.20 to 2.23 Å, where Zn had 4 S at 2.28 to 2.38 Å.", "In HSE06 some of the charge is in a band at a charge of +2, so that state is left out.", "HSE06 often makes so wide a gap too narrow, by a few tenths of an eV or, in the widest, by over 2 eV, so levels may lie further from one edge or both than is given, and one just inside the true gap may be missed.", "The remaining notes are on the crystal's structure and ground state.", "Learned potentials relaxed some other structures of this formula and put them higher, and DFT didn't calculate them, so one may still be lower."]}, "run_times": {"this_property": ["Our DFT code, r²SCAN single point (28 atoms, 18 k-points): 33 s on 4 vCPUs (Intel Xeon).", "Our DFT code, HSE06 single point (28 atoms, 18 k-points): 2.7 min on 32 vCPUs (Intel Xeon).", "Our DFT code, r²SCAN single point with band energies (28 atoms, 32 k-points, bands at 4 k-points): 10 s on 16 vCPUs (AMD EPYC).", "Our DFT code, r²SCAN DFPT Γ-point phonons, permittivity and Born charges with their ground state (28 atoms, 24 k-points, 192-point k-mesh for the field's response in a reduced basis): 13 min on 16 vCPUs (AMD EPYC).", "pydefect, finite-size charge corrections, 41 runs: 2 to 5 s each on 4 vCPUs (AMD EPYC), summing to 2.1 min.", "Its runs, timed or not, include those on the perfect crystal, and the semilocal search for the defect's structures."]}}